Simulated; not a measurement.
{"material": "amorphous Ge₃₅Se₃₈Te₂₇", "nominal_atomic_percent": {"Ge": 35.0, "Se": 38.0, "Te": 27.0}, "how_its_cells_were_made": "A learned potential (a NEP) cooled 6 melts of about 100 atoms (starting temperature 1200 K) at 0.7 K/ps, under 0.3 GPa, and another, PET-MAD, annealed them. VASP, in r²SCAN+rVV10 without spin, then relaxed each glass's atoms and volume at 0 K. The melts were cooled under a load, which was chosen to bring six trial glasses near their measured densities. So fast a quench leaves more disorder than a real glass has, and the composition may really crystallise or unmix.", "cell": "Number 5 of 6. One cell's values scatter about the glass's.", "atoms_in_the_cell": {"Ge": 35, "Se": 38, "Te": 27}, "structure": {"method": "A learned potential's quench, last relaxed in r²SCAN+rVV10 by our DFT code.", "cubic_cell_side_angstrom": 14.659, "positions_angstrom": {"Ge": [[4.51, 12.28, 7.86], [4.01, 3.53, 12.65], [0.27, 7.42, 0.57], [12.87, 12.35, 2.09], [12.94, 12.49, 5.59], [14.61, 8.02, 4.08], [2.49, 1.52, 4.46], [13.71, 2.09, 9.65], [11.5, 12.16, 9.86], [0.06, 12.05, 8.47], [13.08, 9.15, 9.76], [14.65, 5.07, 10.89], [7.34, 5.46, 6.6], [8.39, 7.51, 3.35], [11.66, 6.15, 2.81], [5.49, 0.02, 4.7], [0.5, 8.31, 7.44], [7.31, 13.05, 14.57], [0.18, 3.21, 12.5], [9.32, 12.89, 4.42], [6.76, 0.9, 12.81], [8.11, 3.8, 2.27], [5.33, 2.15, 6.16], [11.27, 0.56, 7.67], [4.94, 9.8, 0.11], [6.73, 10.43, 5.46], [7.52, 6.77, 10.07], [7.79, 4.29, 13.16], [3.96, 12.43, 12.86], [6.33, 8.8, 7.31], [6.24, 9.51, 11.81], [2.28, 1.09, 8.23], [0.22, 0.29, 2.13], [13.09, 0.02, 13.65], [10.63, 12.19, 13.68]], "Se": [[0.54, 1.17, 11.29], [10.71, 14.43, 13.04], [3.77, 9.87, 12.65], [7.35, 13.31, 12.2], [5.38, 7.36, 10.83], [12.49, 0.09, 1.7], [13.22, 7.27, 8.21], [13.68, 12.52, 10.71], [12.62, 11.27, 14.65], [9.4, 4.1, 0.18], [1.91, 6.5, 6.88], [9.04, 11.68, 0.74], [7.38, 9.78, 3.29], [3.58, 9.15, 1.92], [6.83, 5.97, 2.59], [11.13, 14.45, 5.4], [11.76, 11.16, 3.79], [0.9, 9.76, 9.34], [12.64, 6.93, 4.85], [13.66, 0.55, 7.84], [3.45, 3.44, 5.45], [7.8, 4.78, 8.82], [10.25, 7.83, 1.89], [10.53, 2.74, 8.03], [5.33, 6.72, 6.7], [5.14, 12.21, 0.63], [4.0, 0.55, 2.89], [14.35, 9.17, 2.04], [5.6, 4.52, 14.12], [7.6, 14.64, 3.72], [7.33, 3.31, 5.53], [0.33, 9.83, 5.62], [0.46, 2.23, 3.46], [10.09, 14.0, 9.33], [7.78, 2.58, 11.48], [14.56, 4.1, 8.72], [6.81, 8.62, 14.18], [2.25, 14.47, 6.07]], "Te": [[2.17, 6.66, 4.27], [1.98, 3.82, 14.31], [4.57, 12.07, 5.15], [6.58, 13.9, 8.15], [8.46, 11.84, 6.8], [12.55, 2.69, 13.58], [11.36, 2.71, 10.6], [10.15, 10.7, 11.59], [13.54, 5.34, 1.2], [4.23, 0.96, 12.18], [7.21, 0.86, 0.71], [2.58, 13.27, 9.39], [4.52, 9.88, 8.83], [9.28, 6.97, 5.73], [5.0, 1.61, 8.71], [1.74, 0.39, 14.65], [8.48, 8.83, 8.84], [12.63, 6.4, 11.93], [2.05, 6.6, 11.12], [10.56, 3.9, 3.46], [3.46, 4.39, 10.27], [8.95, 6.38, 12.18], [14.25, 8.4, 12.86], [0.59, 12.59, 3.16], [1.5, 12.42, 13.8], [11.89, 10.73, 7.72], [2.86, 6.91, 0.91]]}}, "density": {"method": "The volume that VASP's r²SCAN+rVV10 gave after the learned potential's quench.", "known_error": "It was about 4% under the measured density in 32 chalcogenide glasses and films.", "g_per_cm3": 4.74}, "thermal_conductivity": {"method": "Calculated by the harmonic theory of Allen and Feldman, in r²SCAN+rVV10 without spin, by our plane-wave PAW DFT code. That relaxed the cell's atoms again at its volume, to 0.003 eV/Å, and found its force constants by perturbation theory, at 300 eV and Γ. They were interpolated to 4×4×4 wavevectors, with the long-ranged forces of the Born charges. A mode's diffusivity sums its couplings to the others by the heat flux, and we gave that sum's delta function a Gaussian's standard deviation of 0.35 meV, which is four spacings of the lower half of the modes. The modes have Bose–Einstein statistics, and the structure is frozen at every temperature. Anharmonicity, the long free paths of sound waves, any electrons' heat and a film's interfaces are left out.", "known_error": "It usually reads low, and it failed its check on changes. For about 35 chalcogenide glasses and films at room temperature, it gave a median of about 0.75 of the measured value, and 0.6 to 1.15 for eight in ten. Most bulk selenides read about 0.7, as did Ge₂Sb₂Te₅, the best-measured film, while one laboratory's films and two Te-rich glasses mostly read high. It followed the changes among bulk Ge–Ga–Se glasses, but among like tellurides it did worse than assuming none. Other temperatures are unchecked, and many such glasses soften or crystallise below 600 K.", "at_300_k_w_per_m_k": 0.135, "along_x_y_and_z_at_300_k_w_per_m_k": [0.136, 0.134, 0.134], "by_temperature_w_per_m_k": {"100 K": 0.122, "150 K": 0.129, "200 K": 0.132, "250 K": 0.134, "300 K": 0.135, "400 K": 0.136, "500 K": 0.136, "600 K": 0.136}}, "dielectric_response": {"method": "Perturbation theory in r²SCAN+rVV10 by our DFT code, on one shifted k-point, with the ions' part from the harmonic modes at Γ. One soft mode can dominate that part in a cell.", "known_error": "These weren't checked against measurements, and defect levels in a quenched cell's gap can inflate them. In 99 chalcogenide cells the electronic constant was a median 6% above that of a method in VASP, and the static one 9%. In this cell, the program warned that the k-points may be too few for this response.", "electronic_dielectric_constant": 9.49, "static_dielectric_constant": 14.2, "mean_born_charges_e": {"Ge": 2.22, "Se": -1.55, "Te": -0.7}}, "run_times": ["r²SCAN+rVV10 relaxation, perturbation theory with a field and Allen–Feldman sums in our DFT code (100 atoms): 1,121 s on 16 vCPUs (AMD EPYC)."]}